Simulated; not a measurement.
{"formula": "TaNb4Mo5", "space_group": "P4/mmm", "property": "surface energy and work function", "of": {"face": "(1 0 0)", "terminations": ["TaNb4, with 5 Mo at 1.61 Å beneath it as cut", "5 Mo, with TaNb4 at 1.61 Å beneath it as cut"]}, "method": {"name": "r²SCAN on a slab", "program": "dft", "known_error": "In our r²SCAN tests, work functions were 0.2 eV too low on average and up to 0.7 (37 faces of 16 crystals), and five elements' mean surface energies within 21% of measurement; compounds' are untested."}, "notes": ["The surface stress is rough: in our test on one face of a metal, it went from 0.8 to 1.9 N/m with the mesh and the thickness.", "The slab's two sides differ, so its energy and stress are their means, and any pair of numbers is in the order of the terminations.", "The slab is bare and stoichiometric. A learned potential (PET-OMat) chose its cut and starting positions, from which r²SCAN relaxed it, with its middle held. A reconstruction may have been missed, and no other thickness was tried.", "The values leave out spin–orbit coupling."], "values": {"mean_surface_energy_J_per_m2": 3.35, "work_function_eV": [3.81, 3.79], "mean_tensile_surface_stress_averaged_over_directions_N_per_m": 2.0, "outer_atoms_move_out_from_slab_middle_A": [{"Ta": -0.19, "Nb": -0.1}, {"Mo": {"least": -0.23, "greatest": 0.05}}]}, "structure": {"cell": {"a": 3.217, "c": 16.087}, "sites": [["Ta", "1a", 0, 0, 0], ["Nb", "2g", 0, 0, 0.1998], ["Nb", "2g", 0, 0, 0.4], ["Mo", "1d", 0.5, 0.5, 0.5], ["Mo", "2h", 0.5, 0.5, 0.1001], ["Mo", "2h", 0.5, 0.5, 0.3]], "relaxed_in": "r²SCAN", "starting_structure": "a calculated one from the Alexandria database", "slab": {"atoms": 40, "thickness_A": 12.9, "surface_cell": {"a": 3.22, "b": 16.09, "gamma": 90.0}}}, "ground_state": {"method": "r²SCAN", "program": "dft", "energy_above_hull_meV_per_atom": 2, "magnetic_order": "none"}, "notes_on_the_results": {"notes": ["Relaxing forms new Mo–Mo bonds of 2.35 Å in place of severed ones.", "The cut breaks 30.9 Nb–Mo (2.78 to 2.79 Å), 9.7 Mo–Mo (3.22 Å), 7.7 Nb–Nb (3.22 Å), 7.7 Ta–Mo (2.79 Å) and 1.9 Ta–Ta (3.22 Å) bonds per nm², for the two new faces together."]}, "run_times": {"this_property": ["The learned potential PET-OMat, first guess at the structure, which DFT may not use (10 atoms): 6 s on 4 vCPUs (Intel Xeon).", "The learned potential PET-OMat, screening and relaxations of candidate slabs, 4 runs (at most 112 atoms): from 31 s (1 face) to 2.8 min (15 faces) on 16 vCPUs, summing to 4.5 min.", "r²SCAN relaxation in a fixed cell, 4 runs (cell with vacuum): from 9 s (10 atoms, 144 k-points, 4 steps) to 1.8 min (20 atoms, 72 k-points, 5 steps) on 16 vCPUs, summing to 4.3 min.", "r²SCAN single point, 7 runs: from 11 s (10 atoms, 1,445 k-points) to 63 s (40 atoms, 68 k-points, cell with vacuum) on 16 vCPUs (AMD EPYC), summing to 3.3 min.", "r²SCAN single point (10 atoms, 289 k-points, cell with vacuum): 26 s on 4 vCPUs (Intel Xeon).", "Together these used 3.3 vCPU-hours.", "These runs were for 4 cuts of its faces together."]}}